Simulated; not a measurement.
{"formula": "Sn2(PO4)2(SO4)", "space_group": "Cc", "property": "Bader charges", "method": {"name": "r²SCAN, with Bader's analysis of the density", "program": "our DFT code", "known_error": "In our tests on over 100 crystals, our DFT code's and VASP's mean charges of an element differed by 0.01 e in the median, and by about 0.3 e at most, in perchlorates, where our DFT code's match a calculation with all the electrons."}, "notes": ["Sites are numbered by element in the order of the structure's list, and are given only where an element's atoms differ by 0.05 e or more.", "A Bader charge is not an oxidation state: in a salt it's usually smaller, and in an alloy it also counts how the atoms share the space.", "Our own script averages the atoms' charges, and gives any maximum of the density on a bond between two like atoms of a non-metal or metalloid to those atoms.", "The values leave out spin–orbit coupling.", "The remaining notes are on the crystal's structure and ground state.", "The gap in r²SCAN is typically 20 to 30% too narrow, by our tests."], "caution": "The crystal's structure or ground state is in some doubt; see the notes after the results.", "values": {"mean_charges_e": {"Sn": 2.8, "P": 3.93, "S": 4.17, "O": -1.47}, "charges_of_unlike_sites_e": {"O1": -1.52, "O2": -1.5, "O3": -1.44, "O4": -1.53, "O5": -1.5, "O6": -1.52, "O7": -1.49, "O8": -1.48, "O9": -1.48, "O10": -1.39, "O11": -1.4, "O12": -1.4}, "mean_basin_volumes_Å3": {"Sn": 9.4, "P": 2.7, "S": 3.3, "O": 16.1}}, "structure": {"cell": {"a": 14.86, "b": 8.634, "c": 8.947, "beta": 124.51}, "sites": [["Sn", "4a", 0, 0.241, 0], ["Sn", "4a", 0.2233, 0.2502, 0.6277], ["P", "4a", 0.1124, 0.0288, 0.814], ["P", "4a", 0.2564, 0.4072, 0.3255], ["S", "4a", 0.4624, 0.0892, 0.7977], ["O", "4a", 0.0638, 0.1364, 0.8843], ["O", "4a", 0.0187, 0.073, 0.1674], ["O", "4a", 0.0682, 0.347, 0.4408], ["O", "4a", 0.145, 0.344, 0.1747], ["O", "4a", 0.2026, 0.073, 0.4658], ["O", "4a", 0.1619, 0.1215, 0.7336], ["O", "4a", 0.279, 0.3818, 0.5137], ["O", "4a", 0.2587, 0.4166, 0.8063], ["O", "4a", 0.3455, 0.3271, 0.3159], ["O", "4a", 0.3793, 0.1628, 0.8155], ["O", "4a", 0.4602, 0.0797, 0.3162], ["O", "4a", 0.4387, 0.1157, 0.6158]], "relaxed_in": "r²SCAN", "starting_structure": "a calculated one from the Materials Project"}, "ground_state": {"method": "r²SCAN", "program": "our DFT code", "energy_above_hull_meV_per_atom": 0, "magnetic_order": "none"}, "notes_on_the_results": {"notes": ["The basins leave out 7% of the cell, where the density is under 0.001 electrons per bohr³.", "The remaining notes are on the crystal's structure and ground state.", "The crystal's relaxation moved far from the starting structure."]}, "run_times": {"this_property": ["Our DFT code, r²SCAN single point with Bader charges (34 atoms, 96 k-points): 34 s on 16 vCPUs (AMD EPYC)."]}}